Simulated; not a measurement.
{"material": "amorphous Si₀.₈Al₀.₂O₁.₆₃N₀.₁₈ on Si", "family": "amorphous insulators on silicon, germanium and other cubic channels", "design": {"channel": "Si", "host": "Si", "guest": "Al", "share": 0.2, "nitrogen": 0.1}, "what": "one cell of amorphous Si₀.₈Al₀.₂O₁.₆₃N₀.₁₈", "formula": "Al8N8O68Si34", "method": "Quenched from the melt with the learned potential PET-MAD, which also gave the vibrations, and relaxed with its cell in r²SCAN (our DFT code). The gap with vibrations is from one snapshot, so its difference from the gap at rest is noisy. A gap is at Γ. It passes over one filled level for every 20 anions, and up to as many empty ones that are spread over fewer than ten atoms. The optical permittivity is from r²SCAN in VASP.", "check_against_measurements": {"summary": "This method failed its check, against internal photoemission from one group on 12 channels and photoemission from seven groups on silicon. Between channels, a change in the insulator's conduction edge over the channel's valence edge was 0.68 eV off (root mean square), where 0.5 was allowed and predicting no change gives 0.70. A change of insulator was 0.69 eV off for electrons, against 0.64, and 0.87 for holes, against 0.92. Without silica, both were about twice as far off as predicting no change. Against internal photoemission, the conduction edges of insulators other than silica lay 0.5 eV too low on silicon, on average, and 0.5 eV too high on germanium. Barriers for holes were 0.7 eV too high on average, and Al₂O₃'s and HfO₂'s on silicon 0.9 to 2.3 eV too high. Nine of the alloy channels weren't compared, SiGe among them. The channel's gap, which the barrier for electrons subtracts, is unchecked, as are the density, the permittivity and the bonds.", "properties": {}}, "caveats": ["By our own rule, a cell is partly crystallised if its cations' strongest Bragg peak is over half a perfect crystal's. Glassy ones have 0.15 to 0.4 of it, and some lie between.", "The hybrid's gaps of these glasses can miss those of real films by about 2 eV either way. Silica's is 9.9 eV against a measured 8.9 (Afanas'ev and Stesmans, 2000)."], "quench_ps": 14.1, "partly_crystallised": false, "density_g_cm3": 2.463, "optical_permittivity_zz": 2.412, "gap_ev": {"r2scan": 5.019, "hse06": 6.116, "dielectric_dependent_pbe0": 8.517, "dielectric_dependent_pbe0_with_vibrations": 8.428}, "cations": {"Al": {"anions_around": 3.75, "median_bond_angstrom": 1.722}, "Si": {"anions_around": 4.0, "median_bond_angstrom": 1.628}}, "largest_force_left_ev_angstrom": 0.021, "structure_from_learned_potential": {"lattice_angstrom": [[11.695, 0.0, 0.0], [0.0, 11.695, 0.0], [0.0, 0.0, 11.695]], "sites_fractional": [["N", 0.86, 0.0926, 0.9814], ["O", 0.6499, 0.2018, 0.4361], ["N", 0.569, 0.9435, 0.1269], ["O", 0.1893, 0.8572, 0.4435], ["O", 0.6413, 0.7029, 0.4768], ["O", 0.0014, 0.3804, 0.3334], ["O", 0.8668, 0.7227, 0.026], ["Si", 0.0349, 0.6373, 0.7521], ["O", 0.3665, 0.2862, 0.9286], ["O", 0.8073, 0.8271, 0.4367], ["O", 0.1996, 0.0985, 0.7572], ["N", 0.5882, 0.4129, 0.5272], ["O", 0.4647, 0.4999, 0.7383], ["O", 0.6165, 0.703, 0.094], ["Si", 0.3008, 0.7004, 0.139], ["O", 0.5042, 0.5627, 0.9491], ["Si", 0.4855, 0.7824, 0.7907], ["Si", 0.2412, 0.7518, 0.8912], ["O", 0.2239, 0.4063, 0.2541], ["O", 0.0296, 0.9803, 0.8429], ["O", 0.1169, 0.1826, 0.3343], ["Si", 0.379, 0.2572, 0.0624], ["Si", 0.5806, 0.0722, 0.0648], ["Si", 0.9107, 0.6342, 0.2717], ["Si", 0.6675, 0.0721, 0.4783], ["O", 0.8187, 0.2998, 0.0976], ["Si", 0.2382, 0.8833, 0.3131], ["O", 0.7483, 0.8107, 0.6522], ["O", 0.5355, 0.7127, 0.6837], ["Al", 0.6914, 0.9689, 0.2216], ["Si", 0.0035, 0.4091, 0.8564], ["Si", 0.8656, 0.6144, 0.9361], ["O", 0.9758, 0.8886, 0.5565], ["O", 0.7867, 0.933, 0.8439], ["O", 0.7747, 0.6647, 0.294], ["O", 0.2462, 0.2242, 0.0939], ["Al", 0.1095, 0.3203, 0.2596], ["O", 0.2925, 0.4871, 0.8715], ["N", 0.3685, 0.704, 0.8356], ["O", 0.6307, 0.0761, 0.9372], ["Si", 0.7825, 0.2881, 0.744], ["O", 0.9774, 0.2352, 0.4998], ["Al", 0.5768, 0.4296, 0.683], ["N", 0.9064, 0.6814, 0.8095], ["O", 0.7, 0.1111, 0.1518], ["Al", 0.4674, 0.9882, 0.6292], ["O", 0.0548, 0.5001, 0.766], ["O", 0.049, 0.3177, 0.1171], ["O", 0.8295, 0.6248, 0.5535], ["Si", 0.5351, 0.8052, 0.1433], ["Si", 0.3505, 0.4459, 0.2314], ["Si", 0.7584, 0.0619, 0.8809], ["Al", 0.0439, 0.056, 0.2646], ["O", 0.9802, 0.622, 0.3918], ["O", 0.0841, 0.1139, 0.0107], ["O", 0.4175, 0.4221, 0.3514], ["O", 0.7982, 0.3684, 0.4115], ["Si", 0.2689, 0.1784, 0.663], ["O", 0.1646, 0.8969, 0.6688], ["O", 0.2965, 0.2981, 0.7289], ["Si", 0.1016, 0.18, 0.4767], ["Si", 0.9331, 0.3575, 0.4471], ["O", 0.1672, 0.976, 0.244], ["O", 0.6116, 0.9902, 0.365], ["O", 0.3474, 0.5763, 0.18], ["O", 0.2009, 0.2354, 0.5533], ["Si", 0.7638, 0.7429, 0.5371], ["Al", 0.8178, 0.807, 0.7799], ["O", 0.9907, 0.9117, 0.0562], ["O", 0.4586, 0.9113, 0.7539], ["O", 0.9096, 0.5258, 0.1915], ["O", 0.5884, 0.7667, 0.8863], ["O", 0.4746, 0.8645, 0.5072], ["Si", 0.4075, 0.561, 0.847], ["O", 0.4727, 0.1557, 0.0807], ["Al", 0.5011, 0.7153, 0.5452], ["O", 0.2331, 0.8923, 0.8792], ["Si", 0.1591, 0.9688, 0.7885], ["O", 0.4075, 0.7809, 0.1014], ["O", 0.4156, 0.3656, 0.1377], ["Si", 0.6096, 0.6516, 0.9649], ["O", 0.8009, 0.0399, 0.4868], ["O", 0.8025, 0.8883, 0.1772], ["O", 0.5983, 0.04, 0.5885], ["Si", 0.2677, 0.3513, 0.8535], ["O", 0.7269, 0.5897, 0.9292], ["Si", 0.1124, 0.916, 0.5427], ["O", 0.3703, 0.0984, 0.6165], ["O", 0.9074, 0.3277, 0.7923], ["Si", 0.8894, 0.9364, 0.4572], ["O", 0.1368, 0.703, 0.8159], ["Si", 0.1264, 0.2445, 0.0236], ["O", 0.7626, 0.1559, 0.7805], ["O", 0.7722, 0.2844, 0.6054], ["N", 0.5576, 0.7836, 0.2904], ["N", 0.1272, 0.327, 0.902], ["O", 0.93, 0.1252, 0.1955], ["O", 0.0423, 0.656, 0.6131], ["O", 0.2417, 0.7608, 0.2484], ["Si", 0.498, 0.8929, 0.3702], ["Si", 0.6978, 0.3203, 0.4937], ["Si", 0.9606, 0.5886, 0.5234], ["Si", 0.5068, 0.4913, 0.4292], ["O", 0.1109, 0.0497, 0.5134], ["Al", 0.9178, 0.4122, 0.1], ["O", 0.6763, 0.3723, 0.7747], ["N", 0.9359, 0.4871, 0.9609], ["Si", 0.9884, 0.0216, 0.9707], ["O", 0.9633, 0.9693, 0.351], ["O", 0.2236, 0.7049, 0.0229], ["O", 0.3744, 0.9301, 0.3232], ["Si", 0.6455, 0.6717, 0.3329], ["Si", 0.9058, 0.8191, 0.1177], ["O", 0.9665, 0.4528, 0.5425], ["O", 0.4395, 0.5961, 0.4894], ["Si", 0.8329, 0.1648, 0.108], ["O", 0.5913, 0.5464, 0.3303], ["O", 0.9707, 0.7462, 0.2152]]}, "structure_after_r2scan": {"lattice_angstrom": [[11.661, 0.304, -0.048], [0.304, 11.546, 0.033], [-0.048, 0.033, 11.878]], "sites_fractional": [["N", 0.8596, 0.0914, 0.9835], ["O", 0.648, 0.2072, 0.4351], ["N", 0.5756, 0.9405, 0.1248], ["O", 0.1957, 0.8509, 0.4437], ["O", 0.6446, 0.7063, 0.4758], ["O", 0.0043, 0.3818, 0.3416], ["O", 0.8673, 0.7215, 0.026], ["Si", 0.0343, 0.6355, 0.7544], ["O", 0.3638, 0.2789, 0.9323], ["O", 0.8151, 0.8261, 0.4392], ["O", 0.193, 0.1015, 0.7518], ["N", 0.5868, 0.4186, 0.5275], ["O", 0.4539, 0.4911, 0.7378], ["O", 0.6128, 0.6963, 0.0914], ["Si", 0.3022, 0.7051, 0.1363], ["O", 0.5057, 0.5574, 0.9443], ["Si", 0.4791, 0.7766, 0.7856], ["Si", 0.2377, 0.7526, 0.8894], ["O", 0.222, 0.4112, 0.2531], ["O", 0.0283, 0.9856, 0.8417], ["O", 0.1196, 0.1836, 0.335], ["Si", 0.3761, 0.2543, 0.0653], ["Si", 0.5841, 0.0704, 0.0641], ["Si", 0.9155, 0.6292, 0.2741], ["Si", 0.6637, 0.0743, 0.4757], ["O", 0.8142, 0.3025, 0.095], ["Si", 0.2398, 0.8823, 0.3148], ["O", 0.7439, 0.8156, 0.6489], ["O", 0.5356, 0.7017, 0.683], ["Al", 0.6942, 0.9664, 0.2217], ["Si", 0.0029, 0.4059, 0.8578], ["Si", 0.8645, 0.6156, 0.9348], ["O", 0.983, 0.8931, 0.557], ["O", 0.7845, 0.9357, 0.842], ["O", 0.7785, 0.6643, 0.2965], ["O", 0.2464, 0.22, 0.0986], ["Al", 0.1108, 0.3243, 0.2611], ["O", 0.2906, 0.4855, 0.8791], ["N", 0.3637, 0.701, 0.8307], ["O", 0.6306, 0.0818, 0.9384], ["Si", 0.7853, 0.2925, 0.7426], ["O", 0.9737, 0.2266, 0.4964], ["Al", 0.5757, 0.4387, 0.6795], ["N", 0.9032, 0.6805, 0.8091], ["O", 0.6997, 0.1105, 0.1502], ["Al", 0.4668, 0.99, 0.6243], ["O", 0.0575, 0.4963, 0.7712], ["O", 0.0471, 0.3151, 0.1215], ["O", 0.832, 0.6238, 0.5568], ["Si", 0.5357, 0.8047, 0.1431], ["Si", 0.3486, 0.4477, 0.2303], ["Si", 0.7587, 0.0662, 0.8826], ["Al", 0.0414, 0.0595, 0.2701], ["O", 0.9819, 0.6177, 0.396], ["O", 0.0847, 0.1093, 0.0148], ["O", 0.4193, 0.4282, 0.3482], ["O", 0.7972, 0.3706, 0.4155], ["Si", 0.2626, 0.1839, 0.6639], ["O", 0.1688, 0.8956, 0.669], ["O", 0.287, 0.3009, 0.7335], ["Si", 0.1043, 0.1801, 0.4749], ["Si", 0.9327, 0.3558, 0.4497], ["O", 0.1648, 0.9763, 0.2454], ["O", 0.6104, 0.9922, 0.3629], ["O", 0.3493, 0.5766, 0.1742], ["O", 0.1934, 0.243, 0.5544], ["Si", 0.7653, 0.7457, 0.5367], ["Al", 0.8132, 0.8092, 0.7759], ["O", 0.9958, 0.9029, 0.0511], ["O", 0.4524, 0.9067, 0.7427], ["O", 0.9127, 0.5208, 0.1936], ["O", 0.5779, 0.7658, 0.8851], ["O", 0.4773, 0.869, 0.5048], ["Si", 0.4038, 0.5553, 0.8473], ["O", 0.4719, 0.1513, 0.0857], ["Al", 0.5045, 0.718, 0.5452], ["O", 0.2318, 0.8946, 0.8773], ["Si", 0.1567, 0.9717, 0.7848], ["O", 0.4063, 0.7871, 0.1038], ["O", 0.4119, 0.3624, 0.1386], ["Si", 0.6053, 0.6491, 0.9628], ["O", 0.7982, 0.04, 0.4867], ["O", 0.8113, 0.8889, 0.1782], ["O", 0.5946, 0.043, 0.5832], ["Si", 0.2639, 0.3498, 0.8588], ["O", 0.7273, 0.5919, 0.9273], ["Si", 0.1198, 0.9143, 0.5423], ["O", 0.3684, 0.1052, 0.6174], ["O", 0.911, 0.3266, 0.7899], ["Si", 0.8928, 0.9367, 0.4583], ["O", 0.1316, 0.7042, 0.8188], ["Si", 0.1257, 0.2397, 0.0286], ["O", 0.7613, 0.1628, 0.7851], ["O", 0.7729, 0.281, 0.6062], ["N", 0.5605, 0.7849, 0.2888], ["N", 0.1266, 0.3229, 0.9086], ["O", 0.9275, 0.1254, 0.1962], ["O", 0.0428, 0.6511, 0.6167], ["O", 0.2446, 0.7608, 0.2479], ["Si", 0.4993, 0.8954, 0.3688], ["Si", 0.6984, 0.3218, 0.4954], ["Si", 0.9641, 0.5844, 0.5266], ["Si", 0.5062, 0.4967, 0.4258], ["O", 0.1253, 0.0484, 0.5103], ["Al", 0.9139, 0.4111, 0.0978], ["O", 0.6818, 0.3869, 0.7693], ["N", 0.9355, 0.4846, 0.9613], ["Si", 0.9914, 0.0188, 0.9716], ["O", 0.9652, 0.9715, 0.3548], ["O", 0.2254, 0.7103, 0.0211], ["O", 0.3729, 0.9323, 0.3232], ["Si", 0.6493, 0.67, 0.3352], ["Si", 0.9122, 0.8145, 0.1158], ["O", 0.9687, 0.4465, 0.5464], ["O", 0.4391, 0.608, 0.4813], ["Si", 0.83, 0.1649, 0.1074], ["O", 0.5964, 0.5457, 0.3323], ["O", 0.9767, 0.7365, 0.2135]]}, "run_times": ["r²SCAN and HSE06 on the channel's crystal in our DFT code (8 atoms): 26 s on 16 vCPUs (Intel Xeon).", "melt, quench and vibrations of the glass with PET-MAD, 6 runs (118 atoms): 1,769 to 3,896 s each on 4 vCPUs (AMD EPYC).", "r²SCAN relaxation of the glass in our DFT code, 6 runs (118 atoms): 90 to 330 s each on 16 vCPUs (AMD EPYC, Intel Xeon).", "levels of the glass in our DFT code, once with HSE06 and twice with dielectric-dependent PBE0, 6 runs (118 atoms): 316 to 517 s each on 16 vCPUs (AMD EPYC, Intel Xeon).", "melt and quench of the insulator on the channel with PET-MAD, 10 runs (230 atoms): 725 to 2,435 s each on 16 vCPUs (AMD EPYC, Intel Xeon).", "r²SCAN relaxation of the stack in our DFT code, 10 runs (230 atoms): 110 to 191 s each on 16 vCPUs (AMD EPYC, Intel Xeon)."]}